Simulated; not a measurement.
{"formula": "Ca3Mg2Rh", "space_group": "C2/c", "property": "electric field gradients and quadrupole couplings", "method": {"name": "r²SCAN", "program": "dft", "known_error": "In our tests on 74 crystals, 83 quadrupole couplings of various elements lay typically 10% from the measured ones, and within 25% four times in five, though small ones can be far off."}, "notes": ["The gradients are for atoms at rest. Vzz is the tensor's principal value of largest size. A coupling is the size of eQVzz/h, for the isotope's tabulated quadrupole moment Q (Stone, IAEA, INDC(NDS)-0833, 2021). A site's number counts its element's sites in the structure's order."], "caution": "Some of these results are doubtful; see the notes after them.", "structure": {"cell": {"a": 8.33, "b": 10.243, "c": 7.952, "beta": 105.55}, "sites": [["Ca", "4e", 0, 0.0827, 0.25], ["Ca", "8f", 0.1584, 0.4189, 0.9669], ["Mg", "8f", 0.1623, 0.2115, 0.6296], ["Rh", "4e", 0, 0.3488, 0.25]], "relaxed_in": "r²SCAN", "starting_structure": "a calculated one from the Alexandria database"}, "values": {"sites": {"Ca1": {"Vzz_1e21_V_per_m2": 2.44, "asymmetry": 0.63, "isotope": "43Ca", "quadrupole_coupling_size_MHz": 2.41, "highest_NQR_line_MHz": 0.495}, "Ca2": {"Vzz_1e21_V_per_m2": -3.01, "asymmetry": 0.24, "isotope": "43Ca", "quadrupole_coupling_size_MHz": 2.97, "highest_NQR_line_MHz": 0.633}, "Mg": {"Vzz_1e21_V_per_m2": -1.16, "asymmetry": 0.51, "Vzz_axis": "towards a neighbouring Rh", "isotope": "25Mg", "quadrupole_coupling_size_MHz": 5.6, "highest_NQR_line_MHz": 1.61}, "Rh": {"Vzz_1e21_V_per_m2": 6.13, "asymmetry": 0.85}}}, "ground_state": {"method": "r²SCAN", "program": "dft", "energy_above_hull_meV_per_atom": 86, "magnetic_order": "none"}, "notes_on_the_results": {"notes": ["At Ca1, Ca2 and Rh, a coarser mesh of k-points may change the gradient by up to a quarter, or by 0.04 × 10²¹ V/m² where it is small.", "Where the asymmetry is near 1, Vzz's sign and axis say little.", "The remaining notes are on the crystal's structure and ground state.", "The crystal's relaxation moved far from the starting structure."]}, "run_times": {"this_property": ["r²SCAN single point with electric field gradients, 2 runs (12 atoms): 13 s (288 k-points) and 19 s (648 k-points) on 16 vCPUs (AMD EPYC)."]}}